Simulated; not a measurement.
{"formula": "Zr2NiN", "space_group": "Cmcm", "property": "electric field gradients and quadrupole couplings", "method": {"name": "r²SCAN", "program": "our DFT code", "known_error": "In our tests on 74 crystals, 83 quadrupole couplings of various elements lay typically 10% from the measured ones, and within 25% four times in five, though small ones can be far off."}, "notes": ["The gradients are for atoms at rest. Vzz is the tensor's principal value of largest size. A coupling is the size of eQVzz/h, for the isotope's tabulated quadrupole moment Q (Stone, IAEA, INDC(NDS)-0833, 2021). A site's number counts its element's sites in the structure's order.", "The gradient at Ni is less sure than the known error says. In our repeats of gradients over 0.3 × 10²¹ V/m² that passed our other checks, our DFT code's and VASP's sizes differed by over a quarter at 17 of 48 sites of Ni and 12 of 44 of Ir, against 4% of all others."], "caution": "Some of these results are doubtful; see the notes after them.", "values": {"sites": {"Zr1": {"Vzz_1e21_V_per_m2": 2.37, "asymmetry": 0.04, "isotope": "91Zr", "quadrupole_coupling_size_MHz": 10.1, "highest_NQR_line_MHz": 3.02}, "Zr2": {"Vzz_1e21_V_per_m2": -5.53, "asymmetry": 0.25, "isotope": "91Zr", "quadrupole_coupling_size_MHz": 23.5, "highest_NQR_line_MHz": 6.97}, "Ni": {"Vzz_1e21_V_per_m2": 5.17, "asymmetry": 0.93, "isotope": "61Ni", "quadrupole_coupling_size_MHz": 20.3, "highest_NQR_line_MHz": 11.5}, "N": {"Vzz_1e21_V_per_m2": -1.25, "asymmetry": 0.58, "Vzz_axis": "along c (towards a neighbouring Zr)", "isotope": "14N", "quadrupole_coupling_size_MHz": 0.62, "highest_NQR_line_MHz": 0.554}}}, "structure": {"cell": {"a": 3.252, "b": 15.837, "c": 4.496}, "sites": [["Zr", "4c", 0, 0.0891, 0.25], ["Zr", "4c", 0, 0.2948, 0.25], ["Ni", "4c", 0, 0.4613, 0.25], ["N", "4c", 0, 0.6961, 0.25]], "relaxed_in": "r²SCAN", "starting_structure": "a guess, made by putting other elements into a structure that a learned potential had relaxed, and scaling its cell"}, "ground_state": {"method": "r²SCAN", "program": "our DFT code", "energy_above_hull_meV_per_atom": 89, "magnetic_order": "none"}, "notes_on_the_results": {"notes": ["By Löwdin's projections, N's p orbital along the axis of Vzz holds 1.43 electrons, and the two across it 1.39 each on average. These counts move charge from anions to cations, so they compare only between sites with like neighbours, and to about 0.03 electron. In our tests an imbalance of under 0.2 electron followed the gradient poorly.", "At Zr1, Zr2 and Ni, a coarser mesh of k-points may change the gradient by up to a quarter, or by 0.04 × 10²¹ V/m² where it is small.", "Where the asymmetry is near 1, Vzz's sign and axis say little."]}, "run_times": {"this_property": ["Our DFT code, r²SCAN single point with electric field gradients, 2 runs (8 atoms): 16 s (3,520 k-points) and 20 s (1,620 k-points) on 16 vCPUs.", "Our DFT code, r²SCAN single point (8 atoms, 900 k-points): 64 s on 4 vCPUs (Intel Xeon).", "Together these used 14 vCPU-minutes."]}}